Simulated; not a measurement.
{"formula": "CaGaSbO5", "space_group": "C2/c", "property": "band gap under pressure", "method": {"name": "r²SCAN, from cells of slightly less and more volume with the shape and atoms relaxed, at 0 K", "program": "dft", "known_error": "In our tests of r²SCAN on nine mostly stiff crystals without moments, the gap's dE/d ln V was on average 1.0 eV from the measured one and its dE/dP 7 meV per GPa, though a soft crystal's error per GPa can be many times that."}, "notes": ["The slopes leave out spin–orbit coupling, which can change them.", "The remaining notes are on the crystal's structure and ground state.", "The gap in r²SCAN is typically 20 to 30% too narrow, by our tests."], "caution": "Some of these results are doubtful; see the notes after them.", "structure": {"cell": {"a": 6.73, "b": 9.093, "c": 7.323, "beta": 114.33}, "sites": [["Ca", "4e", 0, 0.333, 0.25], ["Ga", "4e", 0, 0.6858, 0.25], ["Sb", "4a", 0, 0, 0], ["O", "4e", 0, 0.0781, 0.25], ["O", "8f", 0.1069, 0.2011, 0.6037], ["O", "8f", 0.1917, 0.4472, 0.9219]], "relaxed_in": "r²SCAN", "starting_structure": "a calculated one from the Alexandria database"}, "values": {"gap_slope_with_pressure_meV_per_GPa": 70.3, "gap_slope_with_log_volume_eV": -7.37, "least_direct_gap_slope_with_log_volume_eV": -7.37, "hydrostatic_bulk_modulus_GPa": 105}, "ground_state": {"method": "r²SCAN", "program": "dft", "energy_above_hull_meV_per_atom": 0, "band_gap_eV": 3.25, "band_gap_with_spin_orbit_eV": 3.25, "magnetic_order": "none"}, "notes_on_the_results": {"notes": ["With 2% less and more volume (steps of 0.02 in ln V), and the shape and atoms relaxed, the pressure changes by +2.19 and −2.00 GPa, which is a bulk modulus of 105 GPa. Each 1% of volume changes a by 0.64%, b by 0.16% and c by 0.41%, and the angles too.", "The r²SCAN gap changes by +149 meV when squeezed and by −146 meV when stretched, so dE/d ln V is −7.37 eV and dE/dP is 70.3 meV per GPa.", "The gap stays direct, so the least direct gap has nearly the same slope.", "In this method a strain lowers the structure's energy, so it is mechanically unstable, and these results are for it with its symmetry kept."]}, "run_times": {"this_property": ["r²SCAN relaxation in a fixed cell, 7 runs (16 atoms, 192 k-points): from 12 s (2 steps) to 27 s (4 steps) on 16 vCPUs (AMD EPYC), summing to 2.3 min.", "r²SCAN single point with band energies, 3 runs (16 atoms, bands at 58 k-points): from 8 s (48 k-points) to 12 s (45 k-points) on 16 vCPUs (AMD EPYC), summing to 28 s.", "Together these used 44 vCPU-minutes."]}}